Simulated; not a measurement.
{"formula": "Rb2YBiS4", "space_group": "P2/m", "property": "effective masses", "method": {"name": "r²SCAN+rVV10 without spin–orbit coupling or phonons, as the bare bands' conductivity masses, averaged over each edge's carriers at 300 K", "program": "The DFT code and BoltzTraP2 26.3.1", "known_error": "Without spin–orbit coupling, masses in compounds of Tl, Pb, Bi, Po or At can be far off, and in our tests on two lead chalcogenides were about four times the measured ones or more."}, "notes": ["A carrier's mass is the harmonic mean over directions.", "The distance to the next band is the least at one k-point, among the states within 0.1 eV of the edge.", "Spin–orbit coupling on its heavy atoms can change the masses markedly.", "Coordinates of k are in the reciprocal axes of the conventional cell.", "The remaining notes are on the crystal's structure and ground state.", "Without spin–orbit coupling, the gap in r²SCAN+rVV10 of a compound of Pb, Bi or Po can be far wider than the real one, as it is in PbTe and Bi₂Te₃.", "With spin–orbit coupling a gap in r²SCAN+rVV10 is usually too narrow, so it needn't be nearer the real one than the gap without."], "values": {"electron_mass_mₑ": 0.45, "electron_masses_by_direction_mₑ": {"along b": 0.23, "at 8° from the normal to the bc plane": 0.57, "at 8° from c": 1.9}, "electron_density_of_states_mass_mₑ": 0.59, "effective_density_of_conduction_states_at_300_K_per_cm3": 1.1e+19, "conduction_bottom_at": "zone-boundary point k = (0, 0, 0.5)", "distance_to_the_next_conduction_band_eV": 0.42, "hole_mass_mₑ": 0.8, "hole_masses_by_direction_mₑ": {"along a": 0.33, "along b": 2.2, "normal to the ab plane": 3.6}, "hole_density_of_states_mass_mₑ": 1.4, "effective_density_of_valence_states_at_300_K_per_cm3": 4e+19, "valence_top_at": "zone-boundary point k = (0, 0.5, 0.5)", "distance_to_the_next_valence_band_eV": 0.56}, "structure": {"cell": {"a": 7.122, "b": 4.084, "c": 7.961, "beta": 107.08}, "sites": [["Rb", "1a", 0, 0, 0], ["Rb", "1e", 0.5, 0.5, 0], ["Y", "1f", 0, 0.5, 0.5], ["Bi", "1g", 0.5, 0, 0.5], ["S", "2m", 0.2252, 0, 0.6958], ["S", "2n", 0.2592, 0.5, 0.3001]], "relaxed_in": "r²SCAN+rVV10", "starting_structure": "a calculated one from the Alexandria database"}, "ground_state": {"method": "r²SCAN+rVV10", "program": "dft", "energy_above_hull_meV_per_atom": 0, "magnetic_order": "none"}, "run_times": {"this_property": ["r²SCAN+rVV10 single point with band energies, 5 runs (8 atoms, 48 k-points): from 4 s (bands at 74 k-points) to 13 s (bands at 320 k-points) on 16 vCPUs, summing to 37 s.", "BoltzTraP2, band interpolation and Boltzmann transport (8 atoms, 3 bands, 591 irreducible k-points): 5 s on 4 vCPUs (Intel Xeon).", "Together these used 10 vCPU-minutes."]}}